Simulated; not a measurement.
{"subject": "Diffusion of one In adatom at a B step (with a triangular microfacet) of Ag(111)", "series": ["Adatoms at a B step (with a triangular microfacet) of Ag(111), in which the adatom changes", "In adatoms at a B step (with a triangular microfacet) of metals' close-packed faces, in which the substrate's metal changes"], "substrate": "The cell has Ag₉₆ and one adatom, in 11.53 × 13.52 Å at 90°, and is 25.5 Å high. It was cut from the fcc crystal (a = 4.077 Å in r²SCAN+rVV10), with close-packed rows along x, and its lowest 48 atoms are held. The slab is the vicinal (3 3 2) face, whose straight steps have no kinks and lie only five or six rows apart. The clean slab was relaxed in each semilocal method, also from one random shake, which found nothing lower by over 0.02 eV. No other reconstruction was tried, whatever the real face does.", "method": {"r²SCAN+rVV10": "Plane-wave PAW in the DFT code, with a cutoff of 450 eV (the middle of a smooth one), 3 × 3 k-points centred on Γ, Gaussian smearing of 0.15 eV extrapolated to zero, and a dipole correction. Sites and saddles were run without spin, unless a test of each found a lower magnetic state. Each site and saddle is converged to 0.03 eV/Å on DFT's own forces, and each saddle's DFT curvature along its path is negative or nearly zero, unless a doubt says otherwise. Forces had an SCF tolerance of 1e-6 eV an atom, which is looser than the default. Each energy had the default, and the program's search for lower electronic states.", "PBEsol": "Converged in the same way at its own lattice constant (-0.6%), with a cutoff of 420 eV. Its points began at r²SCAN+rVV10's, and it had no search of its own for other sites or paths.", "RPBE": "Converged in the same way at its own lattice constant (+3.3%), with a cutoff of 420 eV. Its points began at r²SCAN+rVV10's, and it had no search of its own for other sites or paths.", "search": "The learned potential PET-MAD-S v1.6.0 and then PET-OMAD-S v1.0.0, corrected to this case's 34 r²SCAN+rVV10 points, proposed the structures. From 18 unlike places it found 8 sites and traced 5 paths between sites, and 3 exchanges with one surface atom, of which DFT followed the lowest if it came within about 0.6 eV of the hops. Every energy here is DFT's, but which sites a saddle joins, and the stability of each point in other directions, rest on that corrected potential.", "left_out": "The energies have no zero-point or thermal part, and no spin–orbit coupling. The cell is neutral, and the surface has no defects but those named."}, "known_errors": ["Against 5 measured barriers along steps, r²SCAN+rVV10's median error is 35% (0.27 eV), and against 10 measured Ehrlich–Schwoebel barriers it is 0.15 eV (120% of their mean size), with 0.68 eV the worst. PBEsol's are 39% and 136%, and RPBE's 30% and 98%. Always guessing the median measured value would err by 18% and 0.05 eV (44%), so both miss our marks. It was noticed afterwards that one measured descent probably counts from a trap at the step's brink. Counted so, r²SCAN+rVV10's median error falls to 0.10 eV (85%), which still misses. Real steps have kinks, at which descent can be easier. On flat faces, mostly of metals, r²SCAN+rVV10's barriers have a median error of 26% against 87 measurements, which misses our mark of 20%.", "Against 26 measured adsorption energies of metal atoms, nearly all on metals, r²SCAN+rVV10's median error is 26% (0.53 eV; always guessing the measured median gives 15%), and it binds too strongly in 21. That misses our mark of 10%.", "A harder search from other starts, begun on another potential, was made for 7 random cases of this sort (1 slower one had not ended, and may do worse). It changed none of 27 barriers by over 0.03 eV, and 1 more had a value in only one of the searches. Rearranged structures are only met by chance, and it met one over 0.1 eV below the usual search's lowest in none of those cases.", "In 4 random cases at steps, one more layer with a finer k-mesh and more vacuum changed barriers by a mean of 0.02 eV (4% of their mean size) and at most 0.05 eV, and adsorption energies by a mean of 0.01 eV (1% or less of their mean size) and at most 0.01 eV. It changed one case's Ehrlich–Schwoebel barriers by more, from +0.09 to -0.06 eV by a hop, and from -0.07 to -0.16 by exchange. Wider terraces weren't tried. "], "meanings": "An adsorption energy is from the clean slab and the free atom, and is negative where the atom binds. The terrace's hop runs along the step, between the first and second rows behind the edge's own. A barrier for descending counts from the lowest site at the brink, or from the terrace's if the brink has none. An Ehrlich–Schwoebel barrier is the descent's saddle less that of the terrace's hop. In an exchange the adatom takes the place of an atom of the edge, and pushes it out to the step's foot. Exchange on the terrace and along the foot isn't covered, though on some (100) faces it is the terrace's easier move.", "energies_eV": {"barrier for hopping on the terrace": {"r²SCAN+rVV10": 0.041, "PBEsol": 0.049, "RPBE": 0.029}, "barrier for hopping along the step's foot": {"r²SCAN+rVV10": 0.25, "PBEsol": 0.273, "RPBE": 0.159}, "barrier for descending by a hop": {"r²SCAN+rVV10": 0.324, "PBEsol": 0.327, "RPBE": 0.222}, "Ehrlich–Schwoebel barrier, by a hop": {"r²SCAN+rVV10": 0.289, "PBEsol": 0.271, "RPBE": 0.187}, "barrier for descending by exchange": {"r²SCAN+rVV10": 0.083, "PBEsol": 0.108, "RPBE": 0.099}, "Ehrlich–Schwoebel barrier, by exchange": {"r²SCAN+rVV10": 0.049, "PBEsol": 0.052, "RPBE": 0.063}, "energy at the step's foot, from the terrace": {"r²SCAN+rVV10": -0.582, "PBEsol": -0.596, "RPBE": -0.358}, "adsorption energy at the step's foot": {"r²SCAN+rVV10": -3.134, "PBEsol": -3.206, "RPBE": -2.199}}, "agreement_between_methods": ["The barrier for hopping along the step's foot spans 0.114 eV among these 3 methods, or 50% of their mean size.", "The adsorption energy at the step's foot spans 1.007 eV among these 3 methods, or 35% of their mean size.", "Of descent by a hop and descent by exchange, descent by exchange is lower in r²SCAN+rVV10, PBEsol and RPBE.", "They agree on the sign of each energy that more than one of them gives."], "rates_per_second": {"about": "At 25, 100, 250 and 400 °C, for crossing one copy of that saddle from the site that its barrier counts from, by transition-state theory with no tunnelling or recrossing. Every method takes r²SCAN+rVV10's prefactors, which treat the adatom alone, on a held slab, as a quantum harmonic oscillator. The prefactors haven't been checked against measurements, and an error of 0.1 eV in a barrier changes a rate 49-fold at 25 °C and 5.6-fold at 400 °C.", "hopping on the terrace": {"prefactor": "9.3e11, 9.3e11, 9.3e11, 9.3e11 (from vibrations of 1.3, 1.3 and 2.9 THz at the site, and 1.7 and 2.9 THz across the saddle)", "note": "The barrier is under 3 kT from 25 °C in r²SCAN+rVV10, PBEsol and RPBE. The motion is then no longer by separate hops, and the rate is only a scale.", "r²SCAN+rVV10": "1.9e11, 2.6e11, 3.8e11, 4.6e11", "PBEsol": "1.4e11, 2.0e11, 3.1e11, 4.0e11", "RPBE": "3.0e11, 3.8e11, 4.9e11, 5.7e11", "fastest_over_slowest": "2.2, 1.9, 1.6, 1.4"}, "hopping along the step's foot": {"prefactor": "1.5e12, 1.5e12, 1.5e12, 1.5e12 (from vibrations of 1.7, 2.7 and 2.8 THz at the site, and 2.5 and 3.3 THz across the saddle)", "note": "The barrier is under 3 kT from 400 °C in RPBE. The motion is then no longer by separate hops, and the rate is only a scale.", "r²SCAN+rVV10": "9.2e7, 6.5e8, 6.0e9, 2.1e10", "PBEsol": "3.7e7, 3.2e8, 3.6e9, 1.4e10", "RPBE": "3.2e9, 1.1e10, 4.5e10, 9.9e10", "fastest_over_slowest": "85, 35, 13, 7.1"}, "descending by a hop": {"prefactor": "9.7e11, 9.7e11, 9.7e11, 9.7e11 (from vibrations of 1.2, 1.4 and 2.9 THz at the site, and 1.7 and 3.0 THz across the saddle)", "r²SCAN+rVV10": "3.2e6, 4.1e7, 7.3e8, 3.6e9", "PBEsol": "2.9e6, 3.7e7, 6.8e8, 3.4e9", "RPBE": "1.7e8, 9.7e8, 7.0e9, 2.1e10", "fastest_over_slowest": "60, 26, 10, 6.1"}, "descending by exchange": {"prefactor": "9.3e11, 9.3e11, 9.3e11, 9.3e11 (assumed to be that for hopping on the terrace, so these rates may be tenfold off or more)", "note": "The barrier is under 3 kT from 100 °C in r²SCAN+rVV10, and from 250 °C in PBEsol and RPBE. The motion is then no longer by separate hops, and the rate is only a scale.", "r²SCAN+rVV10": "3.7e10, 7.1e10, 1.5e11, 2.2e11", "PBEsol": "1.4e10, 3.2e10, 8.5e10, 1.4e11", "RPBE": "2.0e10, 4.3e10, 1.0e11, 1.7e11", "fastest_over_slowest": "2.6, 2.2, 1.7, 1.5"}}, "sites_and_saddles_in_r²SCAN+rVV10": {"terrace site": {"nearest_neighbours_A": "2 Ag at 2.81, 1 Ag at 2.82", "distance_beyond_the_edge's_row_A": -3.27, "height_over_the_edge's_row_A": 2.31, "most_displaced_atom_of_the_slab": "Ag, by 0.05 Å", "adatom's_Bader_charge_e": 0.38, "adatom's_Hirshfeld_moment_muB": 0.0, "change_in_the_work_function_eV": -0.13, "atoms_around_the_adatom_A": "In 0.00 0.00 0.00; Ag -0.02 -1.26 -2.51; Ag 1.47 1.22 -2.07; Ag -1.50 1.22 -2.06; Ag 2.86 -1.23 -2.46; Ag -0.02 3.60 -1.69; Ag -2.89 -1.23 -2.46"}, "saddle on the terrace": {"energy_over_the_terrace_site_eV": 0.041, "nearest_neighbours_A": "2 Ag at 2.75, 1 Ag at 3.27", "distance_beyond_the_edge's_row_A": -3.7, "height_over_the_edge's_row_A": 2.32, "most_displaced_atom_of_the_slab": "Ag, by 0.09 Å", "adatom's_Bader_charge_e": 0.38, "adatom's_Hirshfeld_moment_muB": 0.0, "change_in_the_work_function_eV": -0.14, "adatom's_rough_share_of_the_motion_along_the_path": 0.99, "atoms_around_the_adatom_A": "In 0.00 0.00 0.00; Ag 0.78 -0.85 -2.49; Ag -0.74 1.69 -2.04; Ag -2.11 -0.80 -2.36; Ag 2.15 1.59 -1.93; Ag -0.69 -3.25 -2.83; Ag -3.59 1.63 -1.97"}, "site at the brink": {"energy_over_the_terrace_site_eV": 0.007, "nearest_neighbours_A": "2 Ag at 2.80, 1 Ag at 2.84", "distance_beyond_the_edge's_row_A": -1.64, "height_over_the_edge's_row_A": 2.28, "most_displaced_atom_of_the_slab": "Ag, by 0.05 Å", "adatom's_Bader_charge_e": 0.37, "adatom's_Hirshfeld_moment_muB": 0.0, "change_in_the_work_function_eV": -0.13, "atoms_around_the_adatom_A": "In 0.00 0.00 0.00; Ag -1.48 -0.43 -2.33; Ag 1.48 -0.43 -2.33; Ag 0.00 2.05 -1.96; Ag 0.00 -2.84 -2.71; Ag 2.87 2.00 -1.94; Ag -2.87 2.00 -1.94"}, "saddle of the descent by a hop": {"energy_over_the_terrace_site_eV": 0.33, "nearest_neighbours_A": "2 Ag at 2.73", "distance_beyond_the_edge's_row_A": 1.02, "height_over_the_edge's_row_A": 2.02, "most_displaced_atom_of_the_slab": "Ag, by 0.06 Å", "adatom's_Bader_charge_e": 0.42, "adatom's_Hirshfeld_moment_muB": 0.0, "change_in_the_work_function_eV": -0.22, "adatom's_rough_share_of_the_motion_along_the_path": 0.99, "atoms_around_the_adatom_A": "In 0.00 0.00 0.00; Ag 1.50 -0.66 -2.19; Ag -1.50 -0.66 -2.19; Ag 0.00 -3.07 -2.49; Ag 0.00 0.72 -4.18; Ag 4.33 -0.65 -2.15; Ag -4.33 -0.65 -2.15; Ag 2.89 -3.09 -2.50; Ag -2.89 -3.09 -2.50"}, "saddle of the descent by exchange": {"energy_over_the_terrace_site_eV": 0.09, "nearest_neighbours_A": "1 Ag at 2.70, 1 Ag at 2.76, 1 Ag at 2.78", "distance_beyond_the_edge's_row_A": -1.1, "height_over_the_edge's_row_A": 1.96, "most_displaced_atom_of_the_slab": "Ag, by 0.68 Å", "adatom's_Bader_charge_e": 0.35, "adatom's_Hirshfeld_moment_muB": 0.0, "change_in_the_work_function_eV": -0.09, "adatom's_rough_share_of_the_motion_along_the_path": 0.29, "atoms_around_the_adatom_A": "In 0.00 0.00 0.00; Ag -0.05 2.11 -1.69; Ag 1.43 -1.07 -2.11; Ag -1.51 -1.05 -2.09; Ag 2.74 1.40 -1.71; Ag -2.84 1.41 -1.71"}, "site at the step's foot": {"energy_over_the_terrace_site_eV": -0.582, "nearest_neighbours_A": "1 Ag at 2.85, 4 Ag at 2.86", "distance_beyond_the_edge's_row_A": 2.48, "height_over_the_edge's_row_A": 0.03, "most_displaced_atom_of_the_slab": "Ag, by 0.17 Å", "adatom's_Bader_charge_e": 0.35, "adatom's_Hirshfeld_moment_muB": 0.0, "change_in_the_work_function_eV": 0.0, "atoms_around_the_adatom_A": "In 0.00 0.00 0.00; Ag 0.00 -1.14 -2.61; Ag 1.44 -2.43 -0.42; Ag -1.44 -2.43 -0.42; Ag 1.45 1.37 -2.05; Ag -1.45 1.37 -2.05; Ag 2.88 -1.07 -2.47; Ag -2.89 -1.07 -2.47; Ag 0.00 3.79 -1.63"}, "saddle along the step's foot": {"energy_over_the_terrace_site_eV": -0.332, "nearest_neighbours_A": "2 Ag at 2.69, 1 Ag at 3.15, 1 Ag at 3.16", "distance_beyond_the_edge's_row_A": 2.51, "height_over_the_edge's_row_A": 0.14, "most_displaced_atom_of_the_slab": "Ag, by 0.21 Å", "adatom's_Bader_charge_e": 0.38, "adatom's_Hirshfeld_moment_muB": 0.0, "change_in_the_work_function_eV": -0.03, "adatom's_rough_share_of_the_motion_along_the_path": 0.96, "atoms_around_the_adatom_A": "In 0.00 0.00 0.00; Ag 0.00 -2.64 -0.48; Ag 0.00 1.44 -2.27; Ag 1.43 -1.10 -2.58; Ag -1.43 -1.10 -2.58; Ag 2.85 -2.46 -0.55; Ag -2.85 -2.46 -0.55; Ag 2.87 1.33 -2.17; Ag -2.87 1.33 -2.17"}}, "clean_surface": {"work_function_eV": {"r²SCAN+rVV10": 4.37, "PBEsol": 4.46, "RPBE": 4.12}}, "free_atom": {"moment_muB": {"r²SCAN+rVV10": 1.0, "PBEsol": 1.0, "RPBE": 1.0}}, "run_times": ["r²SCAN+rVV10 relaxation of a bulk metal in the DFT code (1 atoms): 8 s on 8 vCPUs (AMD EPYC).", "r²SCAN+rVV10 relaxation of a clean slab (96 atoms): 615 s on 16 vCPUs (AMD EPYC).", "search for sites and paths on the learned potential PET-MAD-S v1.6.0 (97 atoms): 495 s on 8 vCPUs (AMD EPYC).", "r²SCAN+rVV10 single points that steer the search in the DFT code, 5 runs (97 atoms): 14 to 20 s each on one H100.", "search for sites and paths on the learned potential PET-OMAD-S v1.0.0, corrected to the DFT points so far, 4 runs (97 atoms): 163 to 295 s each on 8 vCPUs (AMD EPYC, Intel Xeon).", "r²SCAN+rVV10 points that settle a minimum, and its search for lower states, in the DFT code, 4 runs (97 atoms): 41 to 49 s each on one H100.", "r²SCAN+rVV10 points that settle a saddle, and its search for lower states, in the DFT code, 4 runs (97 atoms): 50 to 107 s each on one H100.", "r²SCAN+rVV10 single point of a clean slab, with the search for lower states, in the DFT code (96 atoms): 610 s on 16 vCPUs (AMD EPYC).", "r²SCAN+rVV10 states of a free atom in the DFT code (1 atoms): 169 s on 8 vCPUs (AMD EPYC).", "r²SCAN+rVV10 single points for the adatom's vibrations in the DFT code, 6 runs (97 atoms): 27 to 40 s each on one H100.", "PBEsol relaxation of a bulk metal in the DFT code (1 atoms): 8 s on 8 vCPUs (AMD EPYC).", "PBEsol relaxation of a clean slab, 2 runs (96 atoms): 49 to 337 s each on 16 vCPUs (AMD EPYC).", "PBEsol single point of a clean slab, with the search for lower states, in the DFT code (96 atoms): 371 s on 16 vCPUs (AMD EPYC).", "PBEsol states of a free atom in the DFT code (1 atoms): 49 s on 8 vCPUs (AMD EPYC).", "PBEsol points that settle a minimum, and its search for lower states, in the DFT code, 3 runs (97 atoms): 28 to 45 s each on one H100.", "PBEsol points that settle a saddle, and its search for lower states, in the DFT code, 4 runs (97 atoms): 30 to 52 s each on one H100.", "RPBE relaxation of a bulk metal in the DFT code (1 atoms): 8 s on 8 vCPUs (AMD EPYC).", "RPBE relaxation of a clean slab, 2 runs (96 atoms): 40 to 499 s each on 16 vCPUs (AMD EPYC).", "RPBE single point of a clean slab, with the search for lower states, in the DFT code (96 atoms): 484 s on 16 vCPUs (AMD EPYC).", "RPBE states of a free atom in the DFT code (1 atoms): 86 s on 8 vCPUs (AMD EPYC).", "RPBE points that settle a minimum, and its search for lower states, in the DFT code, 3 runs (97 atoms): 28 to 34 s each on one H100.", "RPBE points that settle a saddle, and its search for lower states, in the DFT code, 4 runs (97 atoms): 34 to 40 s each on one H100."]}